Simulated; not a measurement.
{"formula": "Pd7Bi", "space_group": "Fm-3m", "property": "plasma frequency and Fermi velocity", "method": {"name": "r²SCAN", "program": "The DFT code and BoltzTraP2 26.3.1", "known_error": "In our tests on 28 metals, its plasma frequencies missed the measured ones by 13% in the median and were mostly too high, most of all in the magnets Fe and FeSn, at 1.7 and 2.6 times the measured."}, "notes": ["BoltzTraP2 interpolated the bands from 145 irreducible k-points. The sums over the Fermi surface are at 300 K, without spin–orbit coupling. The plasma frequency is Drude's, unscreened. All electrons are taken to have one mean free path λ, which isn't calculated. Correlations that make electrons heavier are left out."], "values": {"plasma_frequency_eV": 2.87, "rms_fermi_velocity_1e5_m_per_s": 1.97, "resistivity_times_mean_free_path_1e-16_ohm_m2": 13.8}, "structure": {"cell": {"a": 7.998}, "sites": [["Pd", "4a", 0, 0, 0], ["Pd", "24d", 0, 0.25, 0.25], ["Bi", "4b", 0.5, 0.5, 0.5]], "relaxed_in": "r²SCAN", "starting_structure": "a calculated one from the Open Quantum Materials Database"}, "ground_state": {"method": "r²SCAN", "program": "dft", "energy_above_hull_meV_per_atom": 9, "magnetic_order": "none"}, "notes_on_the_results": {"notes": ["On their own k-mesh, these sums have 1.30 states per eV and atom at the Fermi level."]}, "run_times": {"this_property": ["r²SCAN single point with band energies, 3 runs (8 atoms, 7×7×7 k-mesh): from 8 s (bands at 29 k-points) to 15 s (bands at 145 k-points) on 4 vCPUs (AMD EPYC), summing to 32 s.", "r²SCAN single point with band energies, 2 runs (8 atoms, 7×7×7 k-mesh, bands at 320 k-points): 12 to 13 s each on 16 vCPUs (AMD EPYC).", "BoltzTraP2, band interpolation and Boltzmann transport, 3 runs (8 atoms, 13 bands): from 4 s (145 irreducible k-points) to 5 s (72 irreducible k-points) on 4 vCPUs (Intel Xeon), summing to 14 s.", "Together these used 9.7 vCPU-minutes."]}}